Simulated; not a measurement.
{"formula": "Be3N2", "space_group": "Ia-3", "property": "spin–orbit splittings at the band edges", "method": {"name": "r²SCAN with spin–orbit coupling", "program": "dft", "known_error": "In our tests on 11 semiconductors with no atom heavier than tellurium, r²SCAN's split-off energies were typically 5% under the measured ones (in Carrier and Wei, arXiv:cond-mat/0403409), while its gaps are usually too narrow, and its spin splittings have had only one test against measurement (Sakano et al., arXiv:1205.3005)."}, "notes": ["The bands, and so the gap, were made self-consistent with spin–orbit coupling, with no atom moved.", "The crystal has an inversion, which with time reversal keeps every level twofold, so no band's spins are split.", "The remaining notes are on the crystal's structure and ground state.", "The gap in r²SCAN is typically 20 to 30% too narrow, by our tests."], "values": {"r²SCAN_gap_without_the_coupling_eV": 3.99, "r²SCAN_gap_with_the_coupling_eV": 3.98, "valence_top_at": "Γ", "conduction_bottom_at": "Γ", "valence_split_off_energy_eV": 0.019, "valence_spin_splitting_meV": 0, "valence_spin_splitting_coefficient_α_eV_Å": 0, "conduction_spin_splitting_meV": 0, "conduction_spin_splitting_coefficient_α_eV_Å": 0}, "measured": ["Measured on Be3N2 (Ia-3): band gap 3.8 eV (film, ellipsometry)."], "structure": {"cell": {"a": 8.114}, "sites": [["Be", "48e", 0.1043, 0.1361, 0.6302], ["N", "8a", 0, 0, 0], ["N", "24d", 0.271, 0, 0.25]], "relaxed_in": "r²SCAN", "starting_structure": "a measured one from the Crystallography Open Database"}, "ground_state": {"method": "r²SCAN", "program": "dft", "energy_above_hull_meV_per_atom": 0, "magnetic_order": "none"}, "notes_on_the_results": {"notes": ["Without the coupling, the valence edge at Γ is a threefold level. With it, the edge there is fourfold, counting spins, and a twofold level lies 19 meV lower, which is the split-off energy.", "Without the coupling, the conduction edge isn't a threefold level that lies clear of the other bands, so it gets no split-off energy."]}, "run_times": {"this_property": ["r²SCAN+SOC single point with band energies (40 atoms, 32 k-points, with a search for the band edges over many further k-points): 10 s on 16 vCPUs (AMD EPYC)."]}}